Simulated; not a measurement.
{"formula": "Na2CrF5", "space_group": "C2/c", "property": "relaxed structure and formation energy", "method": {"name": "r²SCAN+U (U = 1 eV on Cr)", "program": "dft", "known_error": "On oxides and halides with a U in our tests, it missed measured formation enthalpies by 0.03 eV per atom and volumes by 1% on average. Its competing phases and elements may have used any of our builds. Put on one zero, their energies agreed within 0.13 meV per atom in nine of ten, but about one magnetic run in fifty ended in another state."}, "notes": ["A learned potential took the relaxation's first steps, and DFT finished it. No distortion of lower symmetry was looked for, except any that an order of spins or orbitals brings, so the crystal may be unstable against one.", "The hull is built from a list of measured and predicted phases of these elements, in the same method. Most of those were relaxed by a learned potential and then loosely by DFT, which in a few left the potential's cell as it was.", "The energies of the metals with a U, and of O₂, F₂ and Cl₂, each have a shift that is fitted to measured formation enthalpies.", "In our tests on fluorides of Cr and Co, the method favoured the metal's higher valence by about 0.2 eV per metal atom, which bears on the energy above the hull.", "A label such as F1 counts that element's sites, in the structure's order.", "The formation energy is relative to bcc Na, Cr's fitted energy and F₂'s fitted energy.", "Our list of phases has no other structure of this formula, so none was compared.", "In our tests on five chlorides and bromides, the gap in r²SCAN with a U was up to 1.5 eV too narrow. We have tested no fluoride, whose gap may be several eV too narrow.", "r²SCAN+U can choose the wrong magnetic order, or give one to a crystal that really has none."], "caution": "Some of these results are doubtful; see the notes after them.", "values": {"formation_energy_eV_per_atom": -3.064, "energy_above_hull_meV_per_atom": 16, "band_gap_eV": 3.18, "gap_is_direct": true, "least_direct_gap_eV": 3.18, "density_g_per_cm3": 3.09, "volume_Å3_per_atom": 12.98, "magnetic_order": "ferromagnetic", "kind_of_order_is_decided_in_this_method": false, "net_moment_μB_per_formula_unit": 3.0, "dimensions_of_bonding": 3, "is_polar": false, "nearest_neighbours_Å": {"Cr–F": 1.89, "Na–F": 2.2}, "neighbours": {"Na": "6 F at 2.20 to 2.61 Å", "Cr": "6 F (2 at 1.89, 2 at 1.90 and 2 at 1.97 Å) [CrF₆ octahedron]", "F1": "2 Cr at 1.97 Å (135° apart) and 2 Na at 2.50 Å", "F2": "1 Cr at 1.90 Å and 3 Na (1 at 2.21, 1 at 2.26 and 1 at 2.61 Å)", "F3": "1 Cr at 1.89 Å and 2 Na at 2.20 and 2.23 Å"}, "shortest_distances_of_other_pairs_Å": {"Na–Na": 3.2, "Na–Cr": 3.33, "Cr–Cr": 3.65}, "lowest_mixture_of_other_formulas": [{"formula": "Na3CrF6", "space_group": "P2_1/c", "share_of_atoms": 0.625, "formation_energy_eV_per_atom": -3.083, "structure_is_from": "the Materials Project"}, {"formula": "NaCrF4", "space_group": "P2_1/c", "share_of_atoms": 0.375, "formation_energy_eV_per_atom": -3.074, "structure_is_from": "the Materials Project"}], "energy_above_that_mixture_meV_per_atom": 16}, "structure": {"cell": {"a": 11.537, "b": 5.381, "c": 7.292, "beta": 113.45}, "sites": [["Na", "8f", 0.1424, 0.5025, 0.266], ["Cr", "4a", 0, 0, 0], ["F", "4e", 0, 0.8591, 0.25], ["F", "8f", 0.0724, 0.3039, 0.4664], ["F", "8f", 0.1628, 0.1402, 0.1329]], "relaxed_in": "r²SCAN+U (U = 1 eV on Cr)", "before_relaxation": {"source": "a calculated one from the Alexandria database", "space_group": "C2/c", "cell": {"a": 11.688, "b": 5.511, "c": 7.441, "beta": 112.91}, "sites": [["Na", "8f", 0.1439, 0.4993, 0.2654], ["Cr", "4a", 0, 0, 0], ["F", "4e", 0, 0.8607, 0.25], ["F", "8f", 0.0742, 0.3023, 0.4687], ["F", "8f", 0.1627, 0.1415, 0.13]]}}, "notes_on_the_results": {"notes": ["Through its 6 F, Na shares a face with 1 Na, edges with 1 Na and 2 Cr, and corners with 4 Na (Na–F–Na 109 to 115°) and 3 Cr. Through its 6 F, Cr shares edges with 4 Na, and corners with 6 Na and 2 Cr (Cr–F–Cr 135°).", "The relaxed crystal is itself among the listed phases, one from Alexandria.", "The magnetic order is undecided, since the lowest states are too close to rank with confidence.", "Occupations of the d shells' natural orbitals, out of 1 for each spin, with U = 1 eV on Cr: Cr, majority 0.98, 0.97 × 2, 0.26, 0.22 and minority 0.21, 0.18, 0.10, 0.08 × 2.", "The band gap is direct, at the zone-boundary point k = (0.5, 0.5, 0). Both edges of the gap belong to the majority spin. Here k is in the reciprocal axes of the conventional cell."]}, "run_times": {"relaxation_and_ground_state": ["The learned potential PET-OMat, first guess at the structure, which DFT may not use (16 atoms): 13 s on 4 vCPUs (Intel Xeon).", "r²SCAN+U single point, 9 runs: from 10 s (16 atoms, 36 k-points, light settings) to 37 s (32 atoms, 18 k-points, spin-polarised, light settings) on 4 vCPUs (Intel Xeon), summing to 3.8 min.", "r²SCAN+U single point, 9 runs (spin-polarised): from 7 s (32 atoms, 18 k-points, light settings) to 24 s (32 atoms, 120 k-points) on 16 vCPUs, summing to 2.0 min.", "r²SCAN+U relaxation (16 atoms, 45 k-points, spin-polarised, 6 steps): 11 s on 16 vCPUs (Intel Xeon).", "r²SCAN+U single point with band energies, 2 runs (16 atoms, 240 k-points, spin-polarised): 14 s (bands at 32 k-points) and 39 s (bands at 106 k-points) on 16 vCPUs.", "Together these used 65 vCPU-minutes."]}}